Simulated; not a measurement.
{"formula": "ZnCr2S4", "space_group": "Fd-3m", "property": "relaxed structure and ground state", "method": {"name": "PBE", "program": "dft", "in_general": "The crystal is relaxed with density functional theory in a plane-wave PAW code, using PBE, a GGA functional, with spin. DFT starts from a learned potential's guess (PET-MAD or PET-OMat) where that lies near the starting structure, and from the starting structure too where the guess goes far. A few collinear magnetic orders are tried wherever a moment survives, and the relaxation keeps the starting symmetry unless such an order lowers it. All this is at 0 K, for perfectly ordered crystals, without zero-point energy, spin–orbit coupling, a Hubbard U or long-range dispersion forces."}, "structure": {"origin_choice": 2, "cell": {"a": 10.011}, "sites": [["Zn", "8a", 0.125, 0.125, 0.125], ["Cr", "16d", 0.5, 0.5, 0.5], ["S", "32e", 0.2602, 0.2602, 0.2602]], "relaxed_in": "PBE", "starting_structure": "a measured one from the Crystallography Open Database", "before_relaxation": {"space_group": "Fd-3m", "origin_choice": 2, "cell": {"a": 9.974}, "sites": [["Zn", "8a", 0.125, 0.125, 0.125], ["Cr", "16d", 0.5, 0.5, 0.5], ["S", "32e", 0.2596, 0.2596, 0.2596]]}}, "values": {"volume_Å3_per_atom": 17.92, "density_g_per_cm3": 3.94, "formation_energy_eV_per_atom": -0.776, "band_gap_eV": 0.85, "least_direct_gap_eV": 0.94, "magnetic_order": "antiferromagnetic", "net_spin_moment_μB_per_formula_unit": 0.0, "largest_atomic_spin_moment_μB": 2.61}, "measured": ["Measured at an unlisted temperature: a = 9.974 Å (Wittlinger et al., Physics and Chemistry of Minerals, 1997; COD 9006521). The relaxed volume is 1.1% larger. In the measured cell, the relaxed fractional coordinates put every atom within 0.01 Å of its measured place."], "notes_on_the_results": {"notes": ["Relaxed ZnCr₂S₄: space group Fd-3m, 14 atoms in the primitive cell, 17.92 Å³ per atom, 3.94 g/cm³", "Neighbours: Zn has 4 S at 2.34 Å [ZnS₄ tetrahedron]. Cr has 6 S at 2.40 Å [CrS₆ octahedron, angles 85 to 95°]. S has 1 Zn at 2.34 Å and 3 Cr at 2.40 Å. The shortest Cr–Cr distance is 3.54 Å.", "Formation energy: −0.776 eV per atom, from hcp Zn (space group P6_3/mmc), antiferromagnetic bcc Cr (space group Im-3m) and orthorhombic S₈ (space group Fddd).", "Magnetism: antiferromagnetic, with no net moment. Spins are opposed in 1/3 of the Cr–Cr pairs at 3.54 Å. The spins form (100) layers 2.5 Å apart, two up and two down. The moments within atomic spheres, whose radii are about 0.4 of each atom's shortest bond and so grow with it, are Cr ±2.61; S ±0.06 and 0.00 μB.", "This is the lowest state found from six collinear starts. On the structure relaxed from parallel spins, rougher runs with fewer k-points give the states these energies in meV per Cr, by the share of Cr–Cr pairs that are opposed: this order (1/3 at 3.55 Å and 2/3 at 6.14 Å), −8.0; parallel, 0; 2/3 at 3.55 Å and 1/3 at 6.14 Å, +1.7; half at 3.55 Å and half at 6.14 Å, +10.1. With each relaxed and with the full k-points, this state lies 12.7 meV per Cr below parallel spins. The list leaves out further states, from +13.7 up.", "This order strains the crystal by up to 0.3% and shifts atoms by up to 0.02 Å, which is averaged out in the structure above.", "Band gap (PBE): 0.85 eV, indirect. The least direct gap is 0.94 eV. That is in the zone of the magnetic cell, which is twice as large as the crystal's primitive cell and folds its bands."]}, "run_times": {"this_calculation": ["PBE single point, 8 runs: from 6 s (14 atoms, 4×4×4 k-mesh, light settings) to 23 s (28 atoms, 32 k-points, spin-polarised, light settings) on 4 vCPUs (Intel Xeon), summing to 1.9 min.", "PBE single point (28 atoms, 108 k-points, spin-polarised): 12 s on 16 vCPUs (AMD EPYC).", "PBE relaxation, 2 runs (spin-polarised, 5 steps): 12 s (14 atoms, 6×6×6 k-mesh) and 32 s (28 atoms, 36 k-points) on 16 vCPUs (Intel Xeon).", "PBE single point with band energies, 2 runs (28 atoms, 108 k-points, spin-polarised): 49 s (bands at 46 k-points) and 50 s (bands at 21 k-points) on 16 vCPUs (Intel Xeon).", "Together these used 49 vCPU-minutes."]}}